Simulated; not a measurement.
{"formula": "Bi3ScS6", "space_group": "R-3", "property": "lattice thermal conductivity", "of": {"temperature_K": 300}, "method": {"name": "the phonons' Boltzmann equation with three-phonon, four-phonon and isotope scattering, and wave-like tunnelling between branches, on forces from r²SCAN+rVV10", "program": "The DFT code, phono3py 4.13 and FourPhonon 1.3, with our own scripts for the force constants", "known_error": "In our test of r²SCAN near 300 K on 7 crystals with such strongly damped phonons, it was typically a factor of 1.4 from the measured value, and mostly too low."}, "notes": ["The crystal is taken as perfectly ordered, and any mixing of its elements on one kind of site, as in a solid solution, would usually lower the conductivity, and greatly if their masses differ widely.", "The conductivity is a mean over directions, for the perfect lattice as it is at 0 K, whether or not that survives to this temperature.", "The force constants were fitted to the forces in 70 randomly displaced supercells, with Born charges found by perturbation theory with r²SCAN.", "The strongest bonds set the cubic forces' share, which says little of a loosely held atom.", "The carriers' medians are weighted by the heat that each mode carries, and that of the free path needn't be the product of the other two. These medians follow whichever modes still carry the heat, so more scattering can raise them.", "Branches are counted from the lowest at each wavevector.", "The phonons' mesh has 375 wavevectors, and a listed mode's share of the heat is that of all its equivalent wavevectors together. The modes nearest Γ also stand for the longer waves that the mesh misses, so their shares, and those of the lowest frequencies, depend on the mesh.", "Tunnelling between branches is in the conductivity, and is left out of the shares of the heat and of the medians.", "The grains' walls are taken to scatter every phonon. The values by axis within one grain have the bulk crystal's tunnelling.", "An element's sites are numbered in the order in which the structure lists them.", "Wavevectors q are in the reciprocal axes of the conventional cell.", "The vibrations are calculated without spin–orbit coupling, which can shift them with such heavy atoms.", "The remaining notes are on the crystal's structure and ground state.", "Without spin–orbit coupling, the gap in r²SCAN+rVV10 of a compound of Pb, Bi or Po can be far wider than the real one, as it is in PbTe and Bi₂Te₃.", "With spin–orbit coupling a gap in r²SCAN+rVV10 is usually too narrow, so it needn't be nearer the real one than the gap without."], "caution": "Some of these results are doubtful; see the notes after them.", "values": {"conductivity_W_per_m_K": 1.3, "conductivity_by_axis_W_per_m_K": {"a": 1.4, "b": 1.4, "c": 1.2}, "isotopically_pure_conductivity_W_per_m_K": 1.3, "conductivity_in_100_nm_grains_W_per_m_K": 1.0, "conductivity_by_axis_within_one_100_nm_grain_W_per_m_K": {"a": 1.1, "b": 1.1, "c": 0.87}, "frequency_below_which_heat_is_carried_in_100_nm_grains_cm-1": {"50%": 30, "90%": 120}, "percent_of_heat_by_the_lowest_three_branches_in_100_nm_grains": 65, "lattice_thermal_diffusivity_mm2_per_s": 0.9, "isochoric_heat_capacity_MJ_per_m3_K": 1.49, "heat_carriers": {"median_free_path_nm": 41, "median_speed_km_per_s": 1.7, "median_lifetime_ps": 17, "percent_of_heat_capacity_that_carries_half_the_heat": 0.42}, "frequency_below_which_heat_is_carried_cm-1": {"50%": 24, "90%": 81}, "percent_of_heat_by_frequency_cm-1": {"0 to 20": 37, "20 to 40": 40, "40 to 60": 7, "60 to 80": 6, "80 to 100": 3, "100 to 120": 1, "120 to 140": 1, "140 to 160": 1, "over 160": 5}, "percent_of_heat_by_branch": {"1": 29, "2": 32, "3": 16, "4": 1, "5": 1, "6": 1, "7 to 60": 20}, "modes_that_carry_the_most_heat": [{"branch": 2, "at": "q = (1/5, 0, 0)", "equivalent_wavevectors": 6, "frequency_cm-1": 13, "speed_km_per_s": 1.9, "lifetime_ps": 80, "percent_of_heat": 7.2}, {"branch": 1, "at": "q = (1/5, 0, 0)", "equivalent_wavevectors": 6, "frequency_cm-1": 12, "speed_km_per_s": 1.8, "lifetime_ps": 73, "percent_of_heat": 5.5}, {"branch": 3, "at": "q = (1/5, 0, 0)", "equivalent_wavevectors": 6, "frequency_cm-1": 24, "speed_km_per_s": 3.4, "lifetime_ps": 18, "percent_of_heat": 5.0}, {"branch": 2, "at": "q = (1/5, 0, 1/5)", "equivalent_wavevectors": 6, "frequency_cm-1": 16, "speed_km_per_s": 1.9, "lifetime_ps": 50, "percent_of_heat": 3.5}, {"branch": 3, "at": "q = (0, 0, 1/5)", "equivalent_wavevectors": 2, "frequency_cm-1": 18, "speed_km_per_s": 3.4, "lifetime_ps": 44, "percent_of_heat": 3.3}, {"branch": 2, "at": "q = (0, 0, 1/5)", "equivalent_wavevectors": 2, "frequency_cm-1": 9, "speed_km_per_s": 1.8, "lifetime_ps": 150, "percent_of_heat": 3.2}, {"branch": 1, "at": "q = (0, 0, 1/5)", "equivalent_wavevectors": 2, "frequency_cm-1": 9, "speed_km_per_s": 1.8, "lifetime_ps": 150, "percent_of_heat": 3.2}, {"branch": 3, "at": "q = (1/5, 0, 1/5)", "equivalent_wavevectors": 6, "frequency_cm-1": 30, "speed_km_per_s": 3.3, "lifetime_ps": 15, "percent_of_heat": 3.1}], "heat_capacity_weighted_anharmonic_linewidth_percent_of_frequency": 5.4, "cubic_forces_at_classical_thermal_displacements_percent_of_harmonic": 20, "four_phonon_percent_of_heat_carrying_phonons_scattering": 11, "tunnelling_percent_of_conductivity": 25}, "structure": {"cell": {"a": 11.742, "c": 13.084}, "sites": [["Bi", "18f", 0.0562, 0.2656, 0.1986], ["Sc", "3a", 0, 0, 0], ["Sc", "3b", 0, 0, 0.5], ["S", "18f", 0.0297, 0.1985, 0.3957], ["S", "18f", 0.0323, 0.1896, 0.8828]], "relaxed_in": "r²SCAN+rVV10", "starting_structure": "a calculated one from the Alexandria database"}, "ground_state": {"method": "r²SCAN+rVV10", "program": "dft", "energy_above_hull_meV_per_atom": 62, "magnetic_order": "none"}, "notes_on_the_results": {"notes": ["The conductivity would be 10% higher without four-phonon scattering, and unchanged in the relaxation-time approximation.", "Our own correction for the longest sound waves, which phono3py's mesh samples poorly, gives 13% of the conductivity.", "Tunnelling isn't calculated again for the mean values without four-phonon scattering, with one isotope of each element and in grains, but is held at 0.33 W/(m K).", "By the fitted force constants, the lowest optical mode at Γ is 40 cm⁻¹, with 80% of its kinetic energy on Bi and 16% on S (10% on S2); and the lowest mode of the waves that double the cell, at q = (1/2, 0, 1/2), is 29 cm⁻¹, with 77% of its kinetic energy on Bi and 19% on S (15% on S1). Under 40 cm⁻¹ the fit can be off by tens of cm⁻¹, and can hide a weak instability.", "At 300 K its phonons are strongly damped. Heat then also shifts their frequencies, which is left out, and can change the value by a third or more.", "A separate calculation of its harmonic spectrum, by frozen waves, found no imaginary mode at its own wavevectors."]}, "run_times": {"this_property": ["Drawing of randomly displaced supercells: 2 s on 4 vCPUs (Intel Xeon).", "r²SCAN+rVV10 single point, 19 runs: from 3 s (80 atoms, 4 k-points) to 4 s (100 atoms, 2×2×2 k-mesh) on one H100 GPU, summing to 62 s.", "r²SCAN+rVV10 single point, 40 runs: from 18 s (80 atoms, 2 k-points) to 3.4 min (100 atoms, 2 k-points) on 4 vCPUs, summing to 41 min.", "r²SCAN+rVV10 single point, 15 runs: from 8 s (60 atoms, 4 k-points) to 38 s (100 atoms, 4 k-points) on 16 vCPUs (AMD EPYC), summing to 5.6 min.", "r²SCAN DFPT permittivity and Born charges with their ground state (20 atoms, 32 k-points, further k-points of its own for the field's response): 47 s on 16 vCPUs (AMD EPYC).", "phono3py and FourPhonon, phonon Boltzmann transport with three-phonon scattering and randomly sampled four-phonon processes, after a fit of force constants to given forces (20 atoms, 375 three-phonon q-points): 4.6 min on 16 vCPUs (AMD EPYC).", "Together these used 5.6 vCPU-hours and 62 s of an H100."]}}